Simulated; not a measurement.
{"series": "The resistance of the (411) twin boundary in C11b conductors", "what_changes": "the conductor, and with it any crystal structure and the boundary's lowest form, such as which element lies on its plane", "about": "These values are gathered from the members' own records, and the series may have further members that aren't given here. A pair of members is compared in the methods that have both. The methods disagree on it if two put it in opposite orders, each by more than any stated margin, and it's otherwise too close to tell if one is within that margin. Signs are counted likewise. A percentage is null where the mean size is within the margin. Agreement between methods doesn't show that they're right.", "quantities": [{"quantity": "the specific resistance at 300 K, in fΩ m²", "methods_and_checks": [{"for": ["MoSi2 (C11b)"], "about": "Landauer transmission from plane-wave DFT, in r²SCAN, PBEsol and LAK (the meta-GGA of Lebeda, Aschebrock and Kümmel), across one flat, ordered boundary that r²SCAN relaxed from potentials' proposals. The resistance leaves out the perfect crystals' ballistic one. We found no usable measurement of the resistance of a boundary or fault in such a compound. On elemental metals' clean boundaries this method missed its lab check, as in earlier studies, since real polycrystals resisted up to several times as much."}, {"for": ["WSi2 (C11b)"], "about": "Landauer transmission from plane-wave DFT, in r²SCAN, PBEsol, LAK (the meta-GGA of Lebeda, Aschebrock and Kümmel) and PBEsol+SOC (with spin–orbit coupling), across one flat, ordered boundary that r²SCAN relaxed from potentials' proposals. The resistance leaves out the perfect crystals' ballistic one. We found no usable measurement of the resistance of a boundary or fault in such a compound. On elemental metals' clean boundaries this method missed its lab check, as in earlier studies, since real polycrystals resisted up to several times as much."}], "members": [{"member": "MoSi2 (C11b)", "note": "In r²SCAN: the program didn't reach its target for the k-points. In r²SCAN, PBEsol and LAK: a crystal has few channels. In the transmission's longer slab r²SCAN leaves a force of 0.11 eV/Å on a relaxed atom.", "r²SCAN": 36.9, "PBEsol": 30.6, "LAK": 42.5}, {"member": "WSi2 (C11b)", "note": "In r²SCAN, PBEsol, LAK and PBEsol+SOC: a crystal has few channels. In PBEsol+SOC: the program didn't reach its target for the k-points.", "r²SCAN": 26.2, "PBEsol": 23.8, "LAK": 26.7, "PBEsol+SOC": 24.9}], "agreement": {"margin": 0.02, "all methods": {"on_each_member's_sign": {"agree": 2, "disagree": 0}, "on_each_pair's_order": {"agree": 1, "disagree": 0}}, "PBEsol against r²SCAN": {"on_each_member's_sign": {"agree": 2, "disagree": 0}, "on_each_pair's_order": {"agree": 1, "disagree": 0}, "mean_difference": -4.35, "mean_absolute_difference_as_percent_of_the_mean_size": 13.8, "mean_absolute_difference_in_changes_between_members_as_percent_of_their_mean_size": 36.4}, "LAK against r²SCAN": {"on_each_member's_sign": {"agree": 2, "disagree": 0}, "on_each_pair's_order": {"agree": 1, "disagree": 0}, "mean_difference": 3.05, "mean_absolute_difference_as_percent_of_the_mean_size": 9.7, "mean_absolute_difference_in_changes_between_members_as_percent_of_their_mean_size": 47.7}}}]}